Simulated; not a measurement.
{"material": "amorphous Hf₀.₅Ti₀.₅O₁.₄₅N₀.₃₆ on Si", "family": "amorphous insulators on silicon, germanium and other cubic channels", "design": {"channel": "Si", "host": "Hf", "guest": "Ti", "share": 0.5, "nitrogen": 0.2}, "what": "one periodic stack of amorphous Hf₀.₅Ti₀.₅O₁.₄₅N₀.₃₆ and Si(001), with two interfaces", "formula": "Hf21Ti21N18O73Si88", "method": "A stack is periodic, with two abrupt interfaces on Si(001), and has no native oxide, interlayer, hydrogen or fixed charge. The insulator has just enough extra anions to take the electrons of the faces' cut bonds. The insulator was melted and quenched between the faces by the learned potential PET-MAD, with every mass set to 25 u, under restraints that keep the channel whole, its back bonds free of anions, the anions apart and the film unpolarised. Then r²SCAN relaxed it for up to about eight steps at one k-point, with the channel's inner planes held, and lined up the two sides by the potentials at their atoms. The insulator's edges are medians over 6 cells of the glass alone, which PET-MAD quenched and r²SCAN relaxed. They are from PBE0 with 1/ε∞ of exact exchange, in one snapshot of PET-MAD's zero-point and 300 K vibrations. The channel's edges are HSE06's at r²SCAN's lattice, with the valence edge raised as spin–orbit coupling raises r²SCAN's. The code is our DFT code, but for the channel's lattice and spin–orbit shift and the glass's ε∞, which are VASP's.", "check_against_measurements": {"summary": "This method failed its check, against internal photoemission from one group on 12 channels and photoemission from seven groups on silicon. Between channels, a change in the insulator's conduction edge over the channel's valence edge was 0.68 eV off (root mean square), where 0.5 was allowed and predicting no change gives 0.70. A change of insulator was 0.69 eV off for electrons, against 0.64, and 0.87 for holes, against 0.92. Without silica, both were about twice as far off as predicting no change. Against internal photoemission, the conduction edges of insulators other than silica lay 0.5 eV too low on silicon, on average, and 0.5 eV too high on germanium. Barriers for holes were 0.7 eV too high on average, and Al₂O₃'s and HfO₂'s on silicon 0.9 to 2.3 eV too high. Nine of the alloy channels weren't compared, SiGe among them. The channel's gap, which the barrier for electrons subtracts, is unchecked, as are the density, the permittivity and the bonds.", "properties": {}}, "caveats": ["The potential feels no long-range field, and it sets where the ions near the interface end up, and so the interface's dipole. Melting eight pairs again in r²SCAN moved their mean barriers by up to 0.7 eV, and the standard errors leave that out.", "A stack has a gap if r²SCAN gives it over 0.3 eV at its one k-point. The others are averaged in, and the mean is unsound if they are the majority.", "By our own rule, a cell is partly crystallised if its cations' strongest Bragg peak is over half a perfect crystal's. Glassy ones have 0.15 to 0.4 of it, and some lie between.", "The hybrid's gaps of these glasses can miss those of real films by about 2 eV either way. Silica's is 9.9 eV against a measured 8.9 (Afanas'ev and Stesmans, 2000)."], "against_photoemission": "This very pair wasn't compared. In the check's Al₂Hf₂O₇ on Si, the insulator's conduction edge over the channel's valence edge is 0.76 eV below one group's measured value, and the barrier for holes is 1.77 eV above one group's measured value. In the check's HfO₂ on Si, the insulator's conduction edge over the channel's valence edge is 0.65 eV below the median of 3 series of measurements (whose values span 0.1 eV), and the barrier for holes is 1.12 eV above the median of 6 series of measurements (whose values span 0.6 eV). In the check's Hf₀.₇Si₀.₃O₂ on Si, the insulator's conduction edge over the channel's valence edge is 0.37 eV below the median of 2 series of measurements (whose values span 0.5 eV), and the barrier for holes is 1.20 eV above the median of 2 series of measurements (whose values span 0.6 eV). In the check's Hf₀.₉Si₀.₁O₂ on Si, the insulator's conduction edge over the channel's valence edge is 0.25 eV below one group's measured value, and the barrier for holes is 0.63 eV above one group's measured value. In the check's TiO₂ on Si, the barrier for holes is 1.13 eV above one group's measured value. Nitrogen moves the valence edge, and this design may miss by another amount.", "this_stack": {"electron_barrier_ev": 0.172, "hole_barrier_ev": 2.716, "r2scan_gap_at_one_k_point_ev": 0.339}, "mean_of_all_stacks": {"electron_barrier_ev": null, "hole_barrier_ev": null, "percent_with_a_gap": 40.0}, "partly_crystallised": false, "strongest_bragg_peak_of_the_cations": 0.309, "mean_atom_of_the_channel_faces": {"bonds_to_insulator_anions": 2.0, "bonds_to_insulator_cations": 0.062, "bonds_along_the_face": 0.0, "share_with_under_four_bonds": 0.0}, "largest_force_left_ev_angstrom": 0.065, "quench_ps": 13.8, "structure_from_learned_potential": {"lattice_angstrom": [[10.88, 0.0, 0.0], [0.0, 10.88, 0.0], [0.0, 0.0, 30.226]], "sites_fractional": [["Si", 0.0277, 0.9992, 0.4467], ["Si", 0.2119, 0.2276, 0.4558], ["Si", 0.022, 0.5313, 0.4621], ["Si", 0.2263, 0.7371, 0.4459], ["Si", 0.5097, 0.0324, 0.4468], ["Si", 0.7364, 0.224, 0.4524], ["Si", 0.5115, 0.5226, 0.4519], ["Si", 0.7244, 0.7251, 0.4523], ["Si", 0.1175, 0.3817, 0.411], ["Si", 0.3623, 0.1365, 0.4058], ["Si", 0.1292, 0.8724, 0.397], ["Si", 0.3741, 0.6257, 0.4052], ["Si", 0.6283, 0.3778, 0.4096], ["Si", 0.8788, 0.1177, 0.4072], ["Si", 0.6181, 0.8733, 0.408], ["Si", 0.8765, 0.6213, 0.4104], ["Si", 0.9989, 0.2529, 0.3626], ["Si", 0.255, 0.0042, 0.358], ["Si", 0.993, 0.7454, 0.3599], ["Si", 0.247, 0.4959, 0.362], ["Si", 0.4997, 0.2549, 0.362], ["Si", 0.7489, 0.9963, 0.3617], ["Si", 0.498, 0.7511, 0.3603], ["Si", 0.7521, 0.5, 0.3624], ["Si", 0.125, 0.125, 0.315], ["Si", 0.375, 0.375, 0.315], ["Si", 0.125, 0.625, 0.315], ["Si", 0.375, 0.875, 0.315], ["Si", 0.625, 0.125, 0.315], ["Si", 0.875, 0.375, 0.315], ["Si", 0.625, 0.625, 0.315], ["Si", 0.875, 0.875, 0.315], ["Si", 0.0, 0.0, 0.27], ["Si", 0.25, 0.25, 0.27], ["Si", 0.0, 0.5, 0.27], ["Si", 0.25, 0.75, 0.27], ["Si", 0.5, 0.0, 0.27], ["Si", 0.75, 0.25, 0.27], ["Si", 0.5, 0.5, 0.27], ["Si", 0.75, 0.75, 0.27], ["Si", 0.125, 0.375, 0.225], ["Si", 0.375, 0.125, 0.225], ["Si", 0.125, 0.875, 0.225], ["Si", 0.375, 0.625, 0.225], ["Si", 0.625, 0.375, 0.225], ["Si", 0.875, 0.125, 0.225], ["Si", 0.625, 0.875, 0.225], ["Si", 0.875, 0.625, 0.225], ["Si", 0.0, 0.25, 0.18], ["Si", 0.25, 0.0, 0.18], ["Si", 0.0, 0.75, 0.18], ["Si", 0.25, 0.5, 0.18], ["Si", 0.5, 0.25, 0.18], ["Si", 0.75, 0.0, 0.18], ["Si", 0.5, 0.75, 0.18], ["Si", 0.75, 0.5, 0.18], ["Si", 0.125, 0.125, 0.135], ["Si", 0.375, 0.375, 0.135], ["Si", 0.125, 0.625, 0.135], ["Si", 0.375, 0.875, 0.135], ["Si", 0.625, 0.125, 0.135], ["Si", 0.875, 0.375, 0.135], ["Si", 0.625, 0.625, 0.135], ["Si", 0.875, 0.875, 0.135], ["Si", 0.0005, 0.9983, 0.0893], ["Si", 0.2467, 0.2509, 0.0889], ["Si", 0.9977, 0.4975, 0.0877], ["Si", 0.2429, 0.7578, 0.092], ["Si", 0.5047, 0.9931, 0.0889], ["Si", 0.7492, 0.2477, 0.0902], ["Si", 0.4981, 0.5021, 0.0891], ["Si", 0.7496, 0.7452, 0.0867], ["Si", 0.1192, 0.3678, 0.0407], ["Si", 0.3696, 0.1174, 0.0476], ["Si", 0.1184, 0.8718, 0.0427], ["Si", 0.3667, 0.636, 0.0492], ["Si", 0.6184, 0.3671, 0.0454], ["Si", 0.8715, 0.1164, 0.0451], ["Si", 0.6222, 0.8629, 0.0394], ["Si", 0.8698, 0.6158, 0.0395], ["Si", 0.9682, 0.2539, 0.9965], ["Si", 0.2633, 0.9825, 0.0002], ["Si", 0.0189, 0.7231, 0.9962], ["Si", 0.2295, 0.5276, 0.0053], ["Si", 0.5151, 0.2141, 0.0034], ["Si", 0.7382, 0.0065, 0.9973], ["Si", 0.4557, 0.771, 0.9963], ["Si", 0.76, 0.4601, 0.9975], ["N", 0.1129, 0.658, 0.4757], ["O", 0.5433, 0.3832, 0.8024], ["Ti", 0.1133, 0.8035, 0.5172], ["Hf", 0.8055, 0.931, 0.6109], ["O", 0.9384, 0.4855, 0.6118], ["O", 0.6852, 0.5512, 0.5719], ["O", 0.7212, 0.2804, 0.5978], ["O", 0.084, 0.4987, 0.7356], ["Ti", 0.1541, 0.1709, 0.9095], ["O", 0.0183, 0.8674, 0.7133], ["O", 0.5415, 0.7046, 0.8551], ["O", 0.508, 0.8514, 0.7009], ["Hf", 0.3275, 0.9392, 0.9067], ["O", 0.7196, 0.5161, 0.8552], ["Ti", 0.5601, 0.4256, 0.5877], ["O", 0.1173, 0.1108, 0.4634], ["N", 0.1999, 0.6124, 0.659], ["O", 0.5265, 0.1441, 0.7725], ["O", 0.4226, 0.9997, 0.5907], ["O", 0.726, 0.7372, 0.9305], ["O", 0.2054, 0.3228, 0.9065], ["O", 0.3578, 0.312, 0.701], ["O", 0.2573, 0.8316, 0.4892], ["O", 0.1418, 0.3561, 0.6711], ["O", 0.608, 0.3547, 0.7257], ["Ti", 0.3967, 0.1077, 0.8273], ["N", 0.4661, 0.2345, 0.9497], ["Ti", 0.8447, 0.8334, 0.9134], ["O", 0.5214, 0.9504, 0.8992], ["O", 0.5692, 0.1181, 0.6832], ["O", 0.7782, 0.8903, 0.681], ["Hf", 0.2565, 0.4726, 0.7094], ["O", 0.7588, 0.2579, 0.8083], ["N", 0.261, 0.0961, 0.8683], ["O", 0.4337, 0.4813, 0.4944], ["O", 0.7915, 0.175, 0.729], ["N", 0.9435, 0.6285, 0.6844], ["O", 0.6882, 0.4887, 0.952], ["Ti", 0.2686, 0.6117, 0.6014], ["Hf", 0.3546, 0.7528, 0.6837], ["N", 0.68, 0.6327, 0.6784], ["Hf", 0.582, 0.8785, 0.838], ["O", 0.8692, 0.3708, 0.694], ["O", 0.9907, 0.967, 0.6352], ["Hf", 0.9242, 0.861, 0.8096], ["N", 0.404, 0.9346, 0.822], ["O", 0.2137, 0.0476, 0.9523], ["N", 0.3265, 0.0534, 0.7139], ["Ti", 0.649, 0.7042, 0.542], ["O", 0.5108, 0.1972, 0.8632], ["Hf", 0.2253, 0.1861, 0.6776], ["O", 0.7059, 0.034, 0.8428], ["O", 0.4904, 0.6838, 0.9547], ["Ti", 0.3413, 0.392, 0.536], ["O", 0.033, 0.1715, 0.8633], ["Hf", 0.2334, 0.8018, 0.8138], ["O", 0.1929, 0.4718, 0.5696], ["O", 0.9929, 0.1813, 0.9475], ["Ti", 0.5308, 0.967, 0.5493], ["Hf", 0.8764, 0.3285, 0.7621], ["O", 0.4661, 0.0167, 0.4978], ["O", 0.5179, 0.7997, 0.5367], ["Ti", 0.7997, 0.1798, 0.5606], ["O", 0.3573, 0.4496, 0.7675], ["Hf", 0.5965, 0.1117, 0.9211], ["O", 0.0013, 0.9008, 0.4869], ["Ti", 0.7495, 0.6339, 0.8118], ["O", 0.7637, 0.7673, 0.5031], ["Hf", 0.2695, 0.911, 0.6009], ["O", 0.0284, 0.2484, 0.7802], ["O", 0.7357, 0.2289, 0.8997], ["Ti", 0.1359, 0.1458, 0.8107], ["Hf", 0.7989, 0.6238, 0.6249], ["O", 0.8619, 0.9996, 0.7702], ["Hf", 0.6389, 0.3447, 0.8564], ["O", 0.625, 0.1259, 0.4513], ["O", 0.4174, 0.5246, 0.587], ["O", 0.9695, 0.7832, 0.9501], ["O", 0.9384, 0.9463, 0.8707], ["O", 0.4173, 0.578, 0.6975], ["O", 0.6263, 0.9328, 0.7689], ["Hf", 0.8787, 0.1091, 0.8975], ["N", 0.2149, 0.8775, 0.6641], ["O", 0.6049, 0.6433, 0.7743], ["Ti", 0.9774, 0.6308, 0.7536], ["O", 0.6176, 0.622, 0.4717], ["O", 0.8283, 0.7398, 0.761], ["Hf", 0.6968, 0.2474, 0.669], ["O", 0.0815, 0.1022, 0.7059], ["N", 0.2533, 0.2876, 0.5043], ["N", 0.0548, 0.73, 0.7956], ["O", 0.1992, 0.1096, 0.6191], ["O", 0.3751, 0.7539, 0.6169], ["O", 0.2721, 0.8062, 0.744], ["Ti", 0.4586, 0.3076, 0.7551], ["Hf", 0.6787, 0.7787, 0.7211], ["Ti", 0.0458, 0.0738, 0.5876], ["O", 0.7724, 0.2346, 0.5052], ["O", 0.1256, 0.621, 0.9842], ["N", 0.9763, 0.4634, 0.5102], ["O", 0.4747, 0.3057, 0.5599], ["Hf", 0.376, 0.3725, 0.9209], ["O", 0.8962, 0.0233, 0.5615], ["Hf", 0.051, 0.7688, 0.6557], ["O", 0.9154, 0.7627, 0.609], ["Ti", 0.5745, 0.5043, 0.6932], ["O", 0.8124, 0.1054, 0.6468], ["N", 0.4891, 0.4688, 0.8803], ["Ti", 0.4917, 0.0226, 0.7228], ["Ti", 0.1851, 0.9449, 0.7233], ["O", 0.8685, 0.3606, 0.9843], ["O", 0.8681, 0.5132, 0.7818], ["O", 0.3112, 0.6438, 0.8167], ["N", 0.785, 0.9904, 0.9407], ["Ti", 0.0294, 0.4085, 0.5608], ["O", 0.1381, 0.966, 0.5557], ["O", 0.1286, 0.984, 0.7905], ["Ti", 0.9972, 0.4686, 0.6721], ["N", 0.7819, 0.7763, 0.8445], ["O", 0.2903, 0.2037, 0.791], ["O", 0.2225, 0.8214, 0.8794], ["Hf", 0.6031, 0.6094, 0.9129], ["O", 0.3225, 0.4781, 0.9677], ["Ti", 0.7136, 0.0886, 0.7854], ["Hf", 0.4642, 0.5563, 0.817], ["N", 0.6249, 0.1099, 0.9886], ["O", 0.9778, 0.2351, 0.5722], ["N", 0.3606, 0.8813, 0.9745], ["O", 0.6773, 0.0334, 0.5706], ["N", 0.584, 0.4015, 0.6465], ["O", 0.1659, 0.7438, 0.578], ["Hf", 0.9072, 0.0276, 0.7012], ["O", 0.6982, 0.7778, 0.5946]]}, "structure_after_r2scan": {"lattice_angstrom": [[10.88, 0.0, 0.0], [0.0, 10.88, 0.0], [0.0, 0.0, 30.226]], "sites_fractional": [["Si", 0.0346, 0.0038, 0.4469], ["Si", 0.2121, 0.2377, 0.457], ["Si", 0.0294, 0.535, 0.4573], ["Si", 0.232, 0.7392, 0.4438], ["Si", 0.5129, 0.0357, 0.4478], ["Si", 0.7419, 0.223, 0.4513], ["Si", 0.5188, 0.5227, 0.449], ["Si", 0.7248, 0.7278, 0.4511], ["Si", 0.1225, 0.3855, 0.4087], ["Si", 0.3654, 0.1416, 0.4081], ["Si", 0.1337, 0.8768, 0.3969], ["Si", 0.3787, 0.6256, 0.4041], ["Si", 0.6345, 0.3767, 0.4089], ["Si", 0.883, 0.1176, 0.4071], ["Si", 0.6185, 0.8767, 0.4082], ["Si", 0.8774, 0.6255, 0.4096], ["Si", 0.0013, 0.2535, 0.3619], ["Si", 0.2591, 0.0089, 0.3583], ["Si", 0.9962, 0.7491, 0.3596], ["Si", 0.2508, 0.4976, 0.3605], ["Si", 0.5013, 0.2557, 0.362], ["Si", 0.7505, 0.9981, 0.3615], ["Si", 0.5004, 0.7533, 0.3598], ["Si", 0.7545, 0.5018, 0.3616], ["Si", 0.125, 0.125, 0.315], ["Si", 0.375, 0.375, 0.315], ["Si", 0.125, 0.625, 0.315], ["Si", 0.375, 0.875, 0.315], ["Si", 0.625, 0.125, 0.315], ["Si", 0.875, 0.375, 0.315], ["Si", 0.625, 0.625, 0.315], ["Si", 0.875, 0.875, 0.315], ["Si", 0.0, 0.0, 0.27], ["Si", 0.25, 0.25, 0.27], ["Si", 0.0, 0.5, 0.27], ["Si", 0.25, 0.75, 0.27], ["Si", 0.5, 0.0, 0.27], ["Si", 0.75, 0.25, 0.27], ["Si", 0.5, 0.5, 0.27], ["Si", 0.75, 0.75, 0.27], ["Si", 0.125, 0.375, 0.225], ["Si", 0.375, 0.125, 0.225], ["Si", 0.125, 0.875, 0.225], ["Si", 0.375, 0.625, 0.225], ["Si", 0.625, 0.375, 0.225], ["Si", 0.875, 0.125, 0.225], ["Si", 0.625, 0.875, 0.225], ["Si", 0.875, 0.625, 0.225], ["Si", 0.0, 0.25, 0.18], ["Si", 0.25, 0.0, 0.18], ["Si", 0.0, 0.75, 0.18], ["Si", 0.25, 0.5, 0.18], ["Si", 0.5, 0.25, 0.18], ["Si", 0.75, 0.0, 0.18], ["Si", 0.5, 0.75, 0.18], ["Si", 0.75, 0.5, 0.18], ["Si", 0.125, 0.125, 0.135], ["Si", 0.375, 0.375, 0.135], ["Si", 0.125, 0.625, 0.135], ["Si", 0.375, 0.875, 0.135], ["Si", 0.625, 0.125, 0.135], ["Si", 0.875, 0.375, 0.135], ["Si", 0.625, 0.625, 0.135], ["Si", 0.875, 0.875, 0.135], ["Si", 0.0018, 0.9979, 0.0895], ["Si", 0.2486, 0.2498, 0.0893], ["Si", 0.9999, 0.4962, 0.0882], ["Si", 0.2447, 0.7567, 0.0917], ["Si", 0.5059, 0.9929, 0.0886], ["Si", 0.7499, 0.2481, 0.09], ["Si", 0.4998, 0.5014, 0.0894], ["Si", 0.7505, 0.7453, 0.0871], ["Si", 0.124, 0.3688, 0.0412], ["Si", 0.373, 0.12, 0.047], ["Si", 0.1209, 0.8733, 0.0424], ["Si", 0.3712, 0.6357, 0.0491], ["Si", 0.6215, 0.37, 0.0446], ["Si", 0.8756, 0.1189, 0.0451], ["Si", 0.6261, 0.8636, 0.0387], ["Si", 0.8734, 0.6168, 0.0408], ["Si", 0.9741, 0.2575, 0.9976], ["Si", 0.2689, 0.9817, 0.0008], ["Si", 0.0224, 0.722, 0.9975], ["Si", 0.2331, 0.5283, 0.0058], ["Si", 0.5201, 0.2162, 0.0031], ["Si", 0.7431, 0.0099, 0.9975], ["Si", 0.4614, 0.7689, 0.9965], ["Si", 0.7675, 0.4635, 0.9983], ["N", 0.1181, 0.6616, 0.4737], ["O", 0.5597, 0.384, 0.8015], ["Ti", 0.1226, 0.8031, 0.5157], ["Hf", 0.8192, 0.9373, 0.6101], ["O", 0.9398, 0.4903, 0.6159], ["O", 0.6979, 0.5569, 0.5715], ["O", 0.7294, 0.287, 0.5953], ["O", 0.1115, 0.5091, 0.737], ["Ti", 0.168, 0.1724, 0.9093], ["O", 0.0357, 0.876, 0.7116], ["O", 0.5613, 0.7081, 0.8523], ["O", 0.5267, 0.8589, 0.6992], ["Hf", 0.3365, 0.9373, 0.9079], ["O", 0.733, 0.5184, 0.8537], ["Ti", 0.5868, 0.4231, 0.5865], ["O", 0.1193, 0.1189, 0.4651], ["N", 0.2198, 0.6176, 0.6571], ["O", 0.5415, 0.1492, 0.7708], ["O", 0.4412, 0.0042, 0.5927], ["O", 0.7227, 0.7566, 0.9277], ["O", 0.2199, 0.3238, 0.9042], ["O", 0.3753, 0.3154, 0.6998], ["O", 0.2657, 0.8312, 0.4877], ["O", 0.1572, 0.3614, 0.6705], ["O", 0.6317, 0.3643, 0.7248], ["Ti", 0.4062, 0.1105, 0.827], ["N", 0.4762, 0.243, 0.9488], ["Ti", 0.8546, 0.8385, 0.9127], ["O", 0.5279, 0.9561, 0.8986], ["O", 0.5862, 0.131, 0.6821], ["O", 0.7947, 0.8992, 0.6803], ["Hf", 0.2745, 0.4776, 0.708], ["O", 0.7719, 0.2592, 0.8079], ["N", 0.2733, 0.0938, 0.8686], ["O", 0.439, 0.4722, 0.4906], ["O", 0.805, 0.178, 0.728], ["N", 0.9639, 0.6352, 0.6855], ["O", 0.7026, 0.5, 0.9518], ["Ti", 0.2853, 0.6163, 0.5994], ["Hf", 0.375, 0.7604, 0.6819], ["N", 0.6995, 0.6416, 0.6788], ["Hf", 0.5934, 0.8849, 0.8382], ["O", 0.8839, 0.3735, 0.6942], ["O", 0.0043, 0.9726, 0.6343], ["Hf", 0.9428, 0.866, 0.809], ["N", 0.4193, 0.9385, 0.8189], ["O", 0.2212, 0.047, 0.9523], ["N", 0.344, 0.058, 0.7116], ["Ti", 0.6586, 0.7115, 0.5419], ["O", 0.5209, 0.2017, 0.8624], ["Hf", 0.2421, 0.1917, 0.6756], ["O", 0.7189, 0.0374, 0.8422], ["O", 0.4957, 0.6826, 0.9541], ["Ti", 0.3611, 0.4001, 0.537], ["O", 0.0463, 0.1732, 0.8637], ["Hf", 0.2512, 0.8031, 0.8123], ["O", 0.2127, 0.4783, 0.5679], ["O", 0.0041, 0.188, 0.9483], ["Ti", 0.5438, 0.9795, 0.5487], ["Hf", 0.8876, 0.3321, 0.7618], ["O", 0.4639, 0.0229, 0.4989], ["O", 0.5313, 0.8129, 0.5365], ["Ti", 0.8171, 0.1863, 0.5588], ["O", 0.3832, 0.4548, 0.7642], ["Hf", 0.6047, 0.1173, 0.9206], ["O", 0.0105, 0.9058, 0.4876], ["Ti", 0.7667, 0.6373, 0.8115], ["O", 0.7701, 0.7684, 0.5016], ["Hf", 0.2862, 0.9151, 0.5988], ["O", 0.0376, 0.2499, 0.7796], ["O", 0.7464, 0.2317, 0.8996], ["Ti", 0.1454, 0.1471, 0.8108], ["Hf", 0.814, 0.6287, 0.6244], ["O", 0.8784, 0.0046, 0.7694], ["Hf", 0.6512, 0.3481, 0.8567], ["O", 0.6317, 0.1238, 0.4563], ["O", 0.4362, 0.5246, 0.5823], ["O", 0.971, 0.7791, 0.9507], ["O", 0.9487, 0.9517, 0.8712], ["O", 0.4358, 0.5869, 0.6953], ["O", 0.642, 0.9372, 0.7684], ["Hf", 0.8908, 0.1141, 0.8992], ["N", 0.2316, 0.8829, 0.662], ["O", 0.6237, 0.6436, 0.7719], ["Ti", 0.9975, 0.6317, 0.7534], ["O", 0.6189, 0.6247, 0.4709], ["O", 0.8469, 0.747, 0.761], ["Hf", 0.7165, 0.2565, 0.6675], ["O", 0.0996, 0.1082, 0.7043], ["N", 0.2318, 0.3025, 0.509], ["N", 0.0719, 0.735, 0.7953], ["O", 0.2142, 0.1139, 0.6174], ["O", 0.3926, 0.7579, 0.6151], ["O", 0.2885, 0.8117, 0.7418], ["Ti", 0.4843, 0.3127, 0.7522], ["Hf", 0.6985, 0.7881, 0.7214], ["Ti", 0.0607, 0.0758, 0.586], ["O", 0.7865, 0.2395, 0.5038], ["O", 0.1293, 0.6213, 0.9844], ["N", 0.9982, 0.448, 0.5026], ["O", 0.4857, 0.3067, 0.5589], ["Hf", 0.3861, 0.3808, 0.9202], ["O", 0.9095, 0.0278, 0.5606], ["Hf", 0.0669, 0.7726, 0.6543], ["O", 0.9302, 0.7679, 0.6084], ["Ti", 0.5938, 0.5168, 0.6936], ["O", 0.8301, 0.1154, 0.6453], ["N", 0.5029, 0.4738, 0.8787], ["Ti", 0.5079, 0.0305, 0.7204], ["Ti", 0.2003, 0.9482, 0.7208], ["O", 0.8739, 0.3629, 0.9842], ["O", 0.8851, 0.5165, 0.7809], ["O", 0.3299, 0.6464, 0.8138], ["N", 0.797, 0.9965, 0.9413], ["Ti", 0.09, 0.3726, 0.5411], ["O", 0.1522, 0.9674, 0.5546], ["O", 0.1387, 0.9867, 0.7906], ["Ti", 0.01, 0.4714, 0.6693], ["N", 0.8033, 0.7766, 0.8444], ["O", 0.2982, 0.2024, 0.7913], ["O", 0.2387, 0.8197, 0.8777], ["Hf", 0.6138, 0.6161, 0.9129], ["O", 0.325, 0.4795, 0.9674], ["Ti", 0.7304, 0.0917, 0.7849], ["Hf", 0.4831, 0.5592, 0.815], ["N", 0.6275, 0.1103, 0.988], ["O", 0.995, 0.2351, 0.5694], ["N", 0.3667, 0.8807, 0.9753], ["O", 0.6927, 0.0422, 0.5695], ["N", 0.6031, 0.4145, 0.6458], ["O", 0.1817, 0.7474, 0.5771], ["Hf", 0.9243, 0.036, 0.7], ["O", 0.7127, 0.7844, 0.5936]]}, "definitions": "The barrier for holes is the channel's valence edge less the insulator's, and that for electrons is the insulator's conduction edge less the channel's. By our own rule, the glass's valence edge passes over one filled level for every 20 anions, which in oxides usually puts it 0.2 to 0.7 eV under the highest, and with nitrogen can put it further. Its conduction edge passes over up to as many empty levels that are spread over fewer than ten atoms.", "notes_on_the_results": {"why_null": "Most of this design's stacks have no gap, so charge can cross their interfaces and pin the line-up. The mean barriers are left null, as are those of each stack with no gap."}, "run_times": ["r²SCAN and HSE06 on the channel's crystal in our DFT code (8 atoms): 26 s on 16 vCPUs (Intel Xeon).", "melt, quench and vibrations of the glass with PET-MAD, 6 runs (107 atoms): 1,925 to 3,617 s each on 4 vCPUs (AMD EPYC).", "r²SCAN relaxation of the glass in our DFT code, 6 runs (107 atoms): 217 to 420 s each on 16 vCPUs (AMD EPYC).", "levels of the glass in our DFT code, once with HSE06 and twice with dielectric-dependent PBE0, 6 runs (107 atoms): 442 to 1,060 s each on 16 vCPUs (AMD EPYC, Intel Xeon).", "melt and quench of the insulator on the channel with PET-MAD, 10 runs (221 atoms): 563 to 1,511 s each on 16 vCPUs (AMD EPYC, Intel Xeon).", "r²SCAN relaxation of the stack in our DFT code, 10 runs (221 atoms): 122 to 383 s each on 16 vCPUs (AMD EPYC, Intel Xeon)."]}